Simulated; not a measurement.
{"formula": "Sr6Pd5O15", "space_group": "C2", "property": "electric field gradients and quadrupole couplings", "method": {"name": "r²SCAN", "program": "dft", "known_error": "In our tests on 74 crystals, 83 quadrupole couplings of various elements lay typically 10% from the measured ones, and within 25% four times in five, though small ones can be far off."}, "notes": ["The gradients are for atoms at rest. Vzz is the tensor's principal value of largest size. A coupling is the size of eQVzz/h, for the isotope's tabulated quadrupole moment Q (Stone, IAEA, INDC(NDS)-0833, 2021). A site's number counts its element's sites in the structure's order.", "The remaining notes are on the crystal's structure and ground state.", "In our tests on compounds of Rh, Ir, Pd, Pt or Au with oxygen or a halogen, the gap in r²SCAN was typically 30 to 50% narrower than HSE06's, which may itself be too wide."], "caution": "Some of these results are doubtful; see the notes after them.", "structure": {"cell": {"a": 10.645, "b": 9.627, "c": 7.097, "beta": 98.26}, "sites": [["Sr", "2a", 0, 0, 0], ["Sr", "2b", 0, 0.8209, 0.5], ["Sr", "4c", 0.1719, 0.3314, 0.8392], ["Sr", "4c", 0.1874, 0.4801, 0.3458], ["Pd", "2a", 0, 0.5992, 0], ["Pd", "4c", 0.0963, 0.1616, 0.403], ["Pd", "4c", 0.2065, 0.6687, 0.7898], ["O", "2b", 0, 0.3206, 0.5], ["O", "4c", 0.0328, 0.5903, 0.7254], ["O", "4c", 0.0791, 0.0869, 0.6609], ["O", "4c", 0.1119, 0.2435, 0.1483], ["O", "4c", 0.1395, 0.8477, 0.8505], ["O", "4c", 0.1875, 0.9988, 0.3027], ["O", "4c", 0.1918, 0.5991, 0.0462], ["O", "4c", 0.2275, 0.7345, 0.5205]], "relaxed_in": "r²SCAN", "starting_structure": "a guess, made by putting other elements into another crystal's structure, and relaxing or resizing it with learned potentials"}, "values": {"sites": {"Sr1": {"Vzz_1e21_V_per_m2": 1.44, "asymmetry": 0.52, "isotope": "87Sr", "quadrupole_coupling_size_MHz": 10.6, "highest_NQR_line_MHz": 1.73}, "Sr2": {"Vzz_1e21_V_per_m2": -6.02, "asymmetry": 0.7, "isotope": "87Sr", "quadrupole_coupling_size_MHz": 44.4, "highest_NQR_line_MHz": 7.1}, "Sr3": {"Vzz_1e21_V_per_m2": 4.47, "asymmetry": 0.74, "isotope": "87Sr", "quadrupole_coupling_size_MHz": 33.0, "highest_NQR_line_MHz": 5.24}, "Sr4": {"Vzz_1e21_V_per_m2": -3.12, "asymmetry": 0.93, "isotope": "87Sr", "quadrupole_coupling_size_MHz": 23.0, "highest_NQR_line_MHz": 3.55}, "Pd1": {"Vzz_1e21_V_per_m2": null}, "Pd2": {"Vzz_1e21_V_per_m2": null}, "Pd3": {"Vzz_1e21_V_per_m2": null}, "O1": {"Vzz_1e21_V_per_m2": -13.3, "asymmetry": 0.07, "Vzz_axis": "at 89° to its shortest bond (to Pd)", "isotope": "17O", "quadrupole_coupling_size_MHz": 8.23, "highest_NQR_line_MHz": 2.47}, "O2": {"Vzz_1e21_V_per_m2": -11.3, "asymmetry": 0.7, "Vzz_axis": "at 88° to its shortest bond (to Pd)", "isotope": "17O", "quadrupole_coupling_size_MHz": 7.02, "highest_NQR_line_MHz": 1.95}, "O3": {"Vzz_1e21_V_per_m2": -13.3, "asymmetry": 0.09, "Vzz_axis": "at 90° to its shortest bond (to Pd)", "isotope": "17O", "quadrupole_coupling_size_MHz": 8.21, "highest_NQR_line_MHz": 2.46}, "O4": {"Vzz_1e21_V_per_m2": -11.9, "asymmetry": 0.21, "Vzz_axis": "at 89° to its shortest bond (to Pd)", "isotope": "17O", "quadrupole_coupling_size_MHz": 7.34, "highest_NQR_line_MHz": 2.18}, "O5": {"Vzz_1e21_V_per_m2": 16.9, "asymmetry": 0.09, "Vzz_axis": "towards a neighbouring Pd", "isotope": "17O", "quadrupole_coupling_size_MHz": 10.5, "highest_NQR_line_MHz": 3.14}, "O6": {"Vzz_1e21_V_per_m2": -10.7, "asymmetry": 0.6, "Vzz_axis": "at 89° to its shortest bond (to Pd)", "isotope": "17O", "quadrupole_coupling_size_MHz": 6.65, "highest_NQR_line_MHz": 1.88}, "O7": {"Vzz_1e21_V_per_m2": -11.1, "asymmetry": 0.71, "Vzz_axis": "at 88° to its shortest bond (to Pd)", "isotope": "17O", "quadrupole_coupling_size_MHz": 6.89, "highest_NQR_line_MHz": 1.91}, "O8": {"Vzz_1e21_V_per_m2": -11.9, "asymmetry": 0.23, "Vzz_axis": "at 89° to its shortest bond (to Pd)", "isotope": "17O", "quadrupole_coupling_size_MHz": 7.37, "highest_NQR_line_MHz": 2.19}}}, "ground_state": {"method": "r²SCAN", "program": "dft", "energy_above_hull_meV_per_atom": 10, "magnetic_order": "none"}, "notes_on_the_results": {"notes": ["In 10²¹ V/m², Vzz comes out as −12.1 (asymmetry 0.54) at Pd1, +2.49 (asymmetry 0.14) at Pd2 and −1.93 (asymmetry 0.43) at Pd3. That isn't given as a value, since it's what is left of large parts that cancel, on which our codes have disagreed.", "By Löwdin's projections, O1's p orbital along the axis of Vzz holds 1.84 electrons, and the two across it 1.52 each on average; O3's p orbital along the axis of Vzz holds 1.84 electrons, and the two across it 1.51 each on average; O5's p orbital along the axis of Vzz holds 1.34 electrons, and the two across it 1.78 each on average. These counts move charge from anions to cations, so they compare only between sites with like neighbours, and to about 0.03 electron. In our tests such counts followed large changes of a gradient, but not always those of about 10%.", "Where the asymmetry is near 1, Vzz's sign and axis say little."]}, "run_times": {"this_property": ["r²SCAN single point with electric field gradients (26 atoms, 120 k-points): 24 s on 16 vCPUs (AMD EPYC).", "r²SCAN single point (26 atoms, 120 k-points): 36 s on 16 vCPUs (AMD EPYC).", "Together these used 16 vCPU-minutes."]}}